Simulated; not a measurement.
{"formula": "BaAs2Se4", "space_group": "Cc", "property": "relaxed structure and formation energy", "method": {"name": "r²SCAN+rVV10", "program": "dft"}, "notes": ["A learned potential took the relaxation's first steps, and DFT finished it. No distortion of lower symmetry was looked for, except any that an order of spins or orbitals brings, so the crystal may be unstable against one.", "The hull is built from a list of measured and predicted phases of these elements, in the same method. Most of those were relaxed by a learned potential and then loosely by DFT, which in a few left the potential's cell as it was.", "A label such as As1 counts that element's sites, in the structure's order.", "The formation energy is relative to bcc Ba, grey As and trigonal Se.", "Our list of phases has no other structure of this formula, so none was compared.", "The gap in r²SCAN+rVV10 is typically 20 to 30% too narrow, by our tests."], "caution": "Some of these results are doubtful; see the notes after them.", "values": {"formation_energy_eV_per_atom": -0.759, "energy_above_hull_meV_per_atom": 76, "cohesive_energy_eV_per_atom": 3.49, "band_gap_eV": 1.44, "gap_is_direct": false, "least_direct_gap_eV": 1.58, "density_g_per_cm3": 5.0, "volume_Å3_per_atom": 28.6, "magnetic_order": "none", "dimensions_of_bonding": 3, "is_polar": true, "nearest_neighbours_Å": {"As–Se": 2.36, "Ba–Se": 3.26}, "neighbours": {"Ba": "9 Se at 3.26 to 4.18 Å and 4 As at 3.63 to 4.06 Å [1 more As at 4.37 Å]", "As1": "3 Se (1 at 2.37, 1 at 2.41 and 1 at 2.45 Å) and 1 Ba at 3.63 Å", "As2": "3 Se (1 at 2.36, 1 at 2.46 and 1 at 2.47 Å) [AsSe₃ trigonal pyramid]", "Se1": "1 As at 2.36 Å and 2 Ba at 3.39 and 3.49 Å", "Se2": "2 As at 2.41 and 2.46 Å (111° apart) and 2 Ba at 3.31 and 3.80 Å", "Se3": "1 As at 2.37 Å and 3 Ba (1 at 3.26, 1 at 3.52 and 1 at 4.18 Å)", "Se4": "2 As at 2.45 and 2.47 Å (94° apart) and 2 Ba at 3.52 and 3.56 Å"}, "lowest_mixture_of_other_formulas": [{"formula": "Ba2As2Se5", "space_group": "P2_1", "share_of_atoms": 0.643, "formation_energy_eV_per_atom": -1.222, "structure_is_from": "the Materials Project"}, {"formula": "As2Se3", "space_group": "P2_1/c", "share_of_atoms": 0.357, "formation_energy_eV_per_atom": -0.137, "structure_is_from": "the Materials Project"}], "energy_above_that_mixture_meV_per_atom": 76}, "structure": {"cell": {"a": 9.748, "b": 9.228, "c": 9.772, "beta": 114.35}, "sites": [["Ba", "4a", 0, 0.1922, 0], ["As", "4a", 0.065, 0.4762, 0.776], ["As", "4a", 0.3948, 0.2715, 0.9657], ["Se", "4a", 0.078, 0.1268, 0.6877], ["Se", "4a", 0.0745, 0.2751, 0.3534], ["Se", "4a", 0.258, 0.4645, 0.1979], ["Se", "4a", 0.3431, 0.0264, 0.035]], "relaxed_in": "r²SCAN+rVV10", "before_relaxation": {"source": "a calculated one from the Alexandria database", "space_group": "Cc", "cell": {"a": 10.424, "b": 9.403, "c": 9.916, "beta": 117.23}, "sites": [["Ba", "4a", 0, 0.1879, 0], ["As", "4a", 0.046, 0.4804, 0.7711], ["As", "4a", 0.3628, 0.2641, 0.9409], ["Se", "4a", 0.031, 0.124, 0.6726], ["Se", "4a", 0.0473, 0.2749, 0.3504], ["Se", "4a", 0.2323, 0.4566, 0.2028], ["Se", "4a", 0.3281, 0.0193, 0.0203]]}}, "notes_on_the_results": {"notes": ["The crystal's relaxation moved far from the starting structure.", "Through its 9 Se, Ba shares a face with 1 As, edges with 4 Ba and 1 As, and corners with 4 Ba and 8 As. Through its 3 Se, As1 shares a face with 1 Ba, an edge with 1 Ba, and corners with 2 Ba and 2 As (As–Se–As 94 to 111°). Through its 3 Se, As2 shares corners with 6 Ba and 2 As (As–Se–As 94 to 111°).", "No moments survive from a start with parallel spins.", "The band gap is indirect, from Γ to a point near k = (0, 0.89, 0). The least direct gap lies at Γ. Here k is in the reciprocal axes of the conventional cell."], "on_the_method": {"known_error": "On compounds with a large volume per atom in our tests, it missed measured formation enthalpies by 0.06 eV per atom and volumes by 1.7% on average. Its competing phases and elements may have used any of our builds. Put on one zero, their energies agreed within 0.13 meV per atom in nine of ten, but about one magnetic run in fifty ended in another state."}}, "run_times": {"relaxation_and_ground_state": ["The learned potential PET-MAD, first guess at the structure, which DFT may not use (14 atoms): 13 s on 4 vCPUs (AMD EPYC).", "r²SCAN+rVV10 single point, 2 runs (14 atoms): 9 s (30 k-points, spin-polarised) and 14 s (96 k-points) on 16 vCPUs (AMD EPYC).", "r²SCAN+rVV10 relaxation, 2 runs (14 atoms, 30 k-points): 9 s (2 steps) and 29 s (11 steps) on 16 vCPUs (AMD EPYC).", "r²SCAN+rVV10 single point with band energies, 2 runs (14 atoms, 30 k-points): 9 s (bands at 20 k-points) and 22 s (bands at 72 k-points) on 16 vCPUs (AMD EPYC).", "r²SCAN+rVV10 single point with band energies (14 atoms, 30 k-points, bands at 15 k-points): 33 s on 4 vCPUs (AMD EPYC).", "Together these used 28 vCPU-minutes."]}}